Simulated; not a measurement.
{"reaction": "MoO2Et2 → MoO2HEt + C2H4", "what": "β-Hydride elimination from Et in diethyldioxomolybdenum, in the gas", "ligands": {"Et": "ethyl"}, "about": "Each species is calculated as one uncharged molecule in vacuum, in its lowest form found, whatever its form in a real solid, liquid or vapour. Molecules are chosen to fill series, and some have never been made.", "series": ["β-Hydride elimination from Et in MO2Et2, in the gas", "β-Hydride elimination from X in MoO2X2, in the gas"], "method": {"program": "The DFT code, in Gaussian basis sets, with all electrons and scalar relativity (X2C).", "structures": "Shapes, conformers and spins were searched with the learned potential OrbMol-v2. The lowest few of each spin were then relaxed in PBE0-D3(BJ), which also gave the harmonic vibrations. That used x2c-TZVPPall on C and H, and the energies' basis on other atoms.", "energies": "Single points on those structures, each with a search for lower electronic states, in x2c-TZVPPall (quadruple zeta from K on) with added diffuse functions, and with no counterpoise correction. Open shells are unrestricted, and so is a singlet where that lowers it. Each species has the spin that is lowest in ωB97M-V, which is the main method. ωB97M(2) is a double hybrid.", "CCSD(T)": "On restricted Hartree–Fock orbitals, in x2c-TZVPPall, plus MP2's change on going to x2c-QZVPPall with added diffuse functions. Hf to Hg instead have cc-pwCVTZ-PP and cc-pwCVQZ-PP, with core potentials. The valence is correlated, with any shells just under it, and the rest is frozen. It isn't extrapolated to a complete basis.", "thermal_terms": "An ideal gas at 1 bar, of rigid rotors with PBE0-D3(BJ)'s unscaled harmonic vibrations. The entropy of modes under about 100 cm⁻¹ is damped by Grimme's formula. Only one conformer counts, so entropies and free energies of floppy molecules are rough. All the methods share these terms, and the spin–orbit shift.", "charges_and_bond_orders": "Intrinsic charges and spin populations come from the DFT code's own form of intrinsic atomic orbitals, and bond orders are Wiberg–Mayer indices in similar orbitals.", "spin_orbit_coupling": "Its shift is that of self-consistent two-component PBE0, in a triple-zeta basis with spin–orbit core potentials on heavy atoms. A light degenerate radical has its first-order lowering instead, and a free F, Cl or Br atom has its hydride's shift plus that lowering (an atom's from the DFT code's built-in PBE atom)."}, "check_against_measurements": "This kind of step is unchecked, as the check had no such case. On 16 measured enthalpies of reductive elimination (of H2, CH4, SiH4 or a halogen, mostly from groups 13 and 14), ωB97M-V is off by a mean of 11 kJ/mol (3.7%), and passes the marks that were set beforehand.", "check_of_the_search": "Of 139 random reactions that were searched again, with 2.5 times the effort and other random starts, 0 of 263 species and 2 of 32 saddles came out over 4 kJ/mol lower. The largest fall in a barrier was 41 kJ/mol (13%). The reaction enthalpies moved by a mean of 0.1 kJ/mol (0.04%). That leaves out 1 whose repeat hadn't ended.", "products_less_reactants": {"enthalpy_at_298_K_kJ_per_mol": {"ωB97M-V": 120.1, "PBE0-D3(BJ)": 135.3, "r²SCAN-D4": 131.8, "ωB97M(2)": 122.2, "CCSD(T)": 117.9}, "agreement": "The 5 values agree on its sign. They span 17 kJ/mol, or 15% of ωB97M-V's.", "its_parts_kJ_per_mol": {"ωB97M-V electronic energy": 135.2, "spin–orbit shift": 0.1, "PBE0-D3(BJ) zero-point energy": -14.9, "heating to 298 K": -0.3}, "PBE0-D3(BJ)_entropy_at_298_K_J_per_mol_K": 137, "ωB97M-V_Gibbs_energy_at_1_bar_kJ_per_mol": {"298 K": 79, "500 K": 50, "700 K": 21}, "D3(BJ)_dispersion's_part_of_PBE0's_value_kJ_per_mol": 12.2}, "barrier": {"path": "One step, in the reactant's spin, in which a hydrogen moves from the ligand's β carbon to the centre, through a four-membered ring. No other mechanism was searched, and one may be faster.", "no_result": "The learned potential OrbMol-v2 found a saddle point, but neither PBE0-D3(BJ) nor ωB97M-V gave one from it that joins these reactants and products. That doesn't show that there is none."}, "species": [{"species": "MoO2Et2", "name": "diethyldioxomolybdenum", "formula": "C4H10MoO2", "spin": "singlet", "starts_relaxed": {"by the learned potential": 32, "by DFT, until clearly higher": 3}, "in_PBE0-D3(BJ)": {"bonds_to_the_centre": [{"ligand": "O", "count": 2, "distances_Å": {"Mo–O": 1.676}, "bond_order": 1.84, "relaxed_force_constant_N_per_m": 831, "ligand's_intrinsic_charge_e": -0.54}, {"ligand": "Et", "count": 2, "distances_Å": {"Mo–C": 2.105}, "bond_order": 0.81, "relaxed_force_constant_N_per_m": 221, "ligand's_intrinsic_charge_e": -0.26}], "angles_degrees": {"C–Mo–C": [113], "C–Mo–O": [107, 109], "O–Mo–O": [111]}, "centre's_charge_e": {"intrinsic": 1.6, "Bader": 2.33}, "dipole_moment_D": 4.1, "highest_filled_level_eV": -7.96, "orbital_gap_eV": 5.48, "zero_point_energy_kJ_per_mol": 354.0, "entropy_at_298_K_J_per_mol_K": 421, "strongest_harmonic_infrared_bands_[cm⁻¹,km/mol]": [[552, 36], [1009, 64], [1019, 174], [1046, 142], [3029, 36]], "atoms_Å": "Mo 0.000 0.000 0.000; O -0.608 1.416 -0.657; O 0.126 -1.188 -1.175; C 1.735 1.337 1.973; C 1.915 0.435 0.757; H 1.334 2.313 1.692; H 1.061 0.905 2.720; H 2.687 1.508 2.483; H 2.374 -0.525 1.020; H 2.542 0.900 -0.006; C -0.633 -1.844 2.218; C -1.329 -0.711 1.469; H -1.232 -2.183 3.067; H -0.463 -2.707 1.571; H 0.336 -1.541 2.627; H -2.268 -1.039 1.017; H -1.558 0.137 2.124"}}, {"species": "MoO2HEt", "name": "ethylhydridodioxomolybdenum", "formula": "C2H6MoO2", "spin": "singlet", "starts_relaxed": {"by the learned potential": 24, "by DFT, until clearly higher": 1}, "in_PBE0-D3(BJ)": {"bonds_to_the_centre": [{"ligand": "O", "count": 2, "distances_Å": {"Mo–O": 1.677}, "bond_order": 1.82, "relaxed_force_constant_N_per_m": 821, "ligand's_intrinsic_charge_e": -0.54}, {"ligand": "H", "count": 1, "distances_Å": {"Mo–H": 1.714}, "bond_order": 0.74, "relaxed_force_constant_N_per_m": 210, "ligand's_intrinsic_charge_e": -0.23}, {"ligand": "Et", "count": 1, "distances_Å": {"Mo–C": 2.109}, "bond_order": 0.78, "relaxed_force_constant_N_per_m": 232, "ligand's_intrinsic_charge_e": -0.14}], "angles_degrees": {"C–Mo–H": [122], "C–Mo–O": [108], "H–Mo–O": [103], "O–Mo–O": [113]}, "centre's_charge_e": {"intrinsic": 1.44, "Bader": 2.25}, "dipole_moment_D": 5.11, "highest_filled_level_eV": -8.38, "orbital_gap_eV": 6.63, "zero_point_energy_kJ_per_mol": 205.0, "entropy_at_298_K_J_per_mol_K": 340, "strongest_harmonic_infrared_bands_[cm⁻¹,km/mol]": [[826, 24], [1011, 254], [1053, 87], [1068, 21], [1906, 109]], "atoms_Å": "Mo 0.000 0.000 0.000; O 0.504 -1.594 0.124; O -1.236 0.213 -1.113; H 1.332 0.765 -0.763; C 0.406 1.605 1.850; C -0.712 0.610 1.889; H 1.174 1.445 2.604; H 0.083 2.644 1.842; H 1.025 1.555 0.875; H -1.712 1.029 1.845; H -0.626 -0.162 2.648"}}, {"species": "C2H4", "name": "ethylene", "formula": "C2H4", "smiles": "C=C", "spin": "singlet"}], "run_times": ["search over shapes, conformers and spins, with the learned potential OrbMol-v2, 3 runs (6 to 17 atoms): 14 to 120 s each on 4 vCPUs (AMD EPYC).", "PBE0-D3(BJ) relaxations and vibrations, in the DFT code (17 atoms): 266 s on 8 vCPUs (AMD EPYC).", "single points in four functionals, with PBE0's charges and bond orders, in the DFT code (17 atoms): 87 s on 8 vCPUs (AMD EPYC).", "PBE0-D3(BJ) relaxations and vibrations, in the DFT code, 2 runs (6 to 11 atoms): 10 to 103 s each on 4 vCPUs (AMD EPYC).", "single points in four functionals, with PBE0's charges and bond orders, in the DFT code, 2 runs (6 to 11 atoms): 17 to 114 s each on 4 vCPUs (AMD EPYC).", "PBE0 single points without and with spin–orbit coupling, in the DFT code, 3 runs (6 to 17 atoms): 3 to 14 s each on 4 vCPUs (AMD EPYC).", "CCSD(T) in a triple-zeta basis, and MP2 in a quadruple-zeta one, in the DFT code, 2 runs (11 to 17 atoms): 33 to 230 s each on 16 vCPUs (AMD EPYC).", "CCSD(T) in a triple-zeta basis, and MP2 in a quadruple-zeta one, in the DFT code (6 atoms): 5 s on 4 vCPUs (AMD EPYC).", "search for the saddle point, with the learned potential OrbMol-v2 (17 atoms): 241 s on 4 vCPUs (AMD EPYC).", "PBE0-D3(BJ) saddle search and vibrations, in the DFT code (17 atoms): 787 s on 8 vCPUs (AMD EPYC).", "ωB97M-V saddle search, relaxations and vibrations, in the DFT code (17 atoms): 456 s on 16 vCPUs (AMD EPYC)."]}